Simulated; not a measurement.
{"formula": "Ti4CrTc5", "space_group": "P4/mmm", "property": "electric field gradients and quadrupole couplings", "method": {"name": "r²SCAN", "program": "dft", "known_error": "In our tests on 74 crystals, none a known magnet or with a U, 83 quadrupole couplings lay typically 10% from the measured ones, but small ones can be far off, and in four salts with nearly degenerate d orbitals Fe's Mössbauer splittings were mostly 1.6 to 3 times too large."}, "notes": ["The gradients are for atoms at rest. Vzz is the tensor's principal value of largest size. A coupling is the size of eQVzz/h, for the isotope's tabulated quadrupole moment Q (Stone, IAEA, INDC(NDS)-0833, 2021). A site's number counts its element's sites in the structure's order.", "The gradients are those of the magnetic state, whose order, uneven filling of the orbitals or slight distortion can give a site a gradient or an asymmetry that the structure's symmetry forbids. Where it makes a site's atoms differ, the largest is given. An NQR line leaves out the hyperfine field of that order, which would split it.", "The remaining notes are on the crystal's structure and ground state.", "r²SCAN puts the magnetic metals Cr, Fe and Co too low in energy beside many of their compounds, so one that has been made can seem unstable, most of all where that element is among its competing phases."], "caution": "The crystal's structure or ground state is in some doubt; see the notes after the results.", "structure": {"cell": {"a": 3.057, "c": 15.388}, "sites": [["Ti", "2g", 0, 0, 0.198], ["Ti", "2g", 0, 0, 0.3987], ["Cr", "1a", 0, 0, 0], ["Tc", "1d", 0.5, 0.5, 0.5], ["Tc", "2h", 0.5, 0.5, 0.0927], ["Tc", "2h", 0.5, 0.5, 0.2962]], "relaxed_in": "r²SCAN", "starting_structure": "a calculated one from the Open Quantum Materials Database"}, "values": {"sites": {"Ti1": {"Vzz_1e21_V_per_m2": 0.5, "asymmetry": 0.0, "Vzz_axis": "along c", "isotope": "49Ti", "quadrupole_coupling_size_MHz": 2.99, "highest_NQR_line_MHz": 0.641}, "Ti2": {"Vzz_1e21_V_per_m2": 0.0}, "Cr": {"Vzz_1e21_V_per_m2": -1.36, "asymmetry": 0.0, "isotope": "53Cr", "quadrupole_coupling_size_MHz": 4.94, "highest_NQR_line_MHz": 2.47}, "Tc1": {"Vzz_1e21_V_per_m2": -0.86, "asymmetry": 0.0, "isotope": "99Tc", "quadrupole_coupling_size_MHz": 2.69, "highest_NQR_line_MHz": 0.448}, "Tc2": {"Vzz_1e21_V_per_m2": -1.43, "asymmetry": 0.0, "isotope": "99Tc", "quadrupole_coupling_size_MHz": 4.46, "highest_NQR_line_MHz": 0.743}, "Tc3": {"Vzz_1e21_V_per_m2": 0.9, "asymmetry": 0.0, "isotope": "99Tc", "quadrupole_coupling_size_MHz": 2.82, "highest_NQR_line_MHz": 0.469}}}, "ground_state": {"method": "r²SCAN", "program": "dft", "energy_above_hull_meV_per_atom": 52, "magnetic_order": "ferrimagnetic", "kind_of_order_is_decided_in_this_method": false}, "notes_on_the_results": {"notes": ["At Ti2, Vzz is under 0.005 in size, and is counted as zero.", "At Cr, Tc1, Tc2 and Tc3, a coarser mesh of k-points may change the gradient by up to a quarter, or by 0.04 × 10²¹ V/m² where it is small.", "The remaining notes are on the crystal's structure and ground state.", "The magnetic order is undecided, since the lowest states are too close to rank with confidence. DFT often gives a metal weak moments that the real one lacks, so this one's may not be real."]}, "run_times": {"this_property": ["r²SCAN single point with electric field gradients, 2 runs (10 atoms, spin-polarised): 75 s (2,888 k-points) and 2.1 min (1,350 k-points) on 16 vCPUs."]}}